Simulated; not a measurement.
{"formula": "GaVO3", "space_group": "Cmcm", "property": "dielectric response", "method": {"name": "r²SCAN+U (U = 1 eV on V) finite displacements for the vibrations and the Born charges, by forces and Berry phases, and HSE06 perturbation theory for the electronic permittivity, at 0 K, in its magnetic order and averaged over that order's domains", "program": "dft", "known_error": "In our tests of this method on magnetic insulators in which HSE06 gave a value, most of them with a U, the electronic permittivity was typically 5% from the measured one (12 crystals, whose mean errors reached 10%), and the static one typically 7% (15, many measured at room temperature, whose mean errors reached 21%)."}, "notes": ["Perturbation theory here doesn't take r²SCAN with spin, so the electronic permittivity is HSE06's, on the same structure.", "The indices and the reflectance, at normal incidence, hold well below the gap and above the vibrations, and the polarisability is by Clausius and Mossotti's relation. A single permittivity is a mean over directions, and the single index and the reflectance follow from the mean electronic permittivity. The principal indices are listed lowest first, and the birefringence is their spread.", "Tensors have x along a and y in the plane of a and b, and a Born tensor is that of the atom at its site's listed position, with a row for each direction of the field. An element's sites are numbered in the structure's order.", "The listed frequencies are harmonic, at Γ and transverse, with each degenerate set given once. Stability away from Γ wasn't calculated.", "The remaining notes are on the crystal's structure and ground state.", "In our tests on oxides, the gap in r²SCAN with a U missed measured ones by 0.5 eV on average, and was about as often too wide as too narrow.", "r²SCAN+U can choose the wrong magnetic order, or give one to a crystal that really has none."], "caution": "The crystal's structure or ground state is in some doubt; see the notes after the results.", "structure": {"cell": {"a": 3.088, "b": 12.163, "c": 5.375}, "sites": [["Ga", "4c", 0, 0.0618, 0.25], ["V", "4c", 0, 0.3102, 0.25], ["O", "4c", 0, 0.4791, 0.25], ["O", "8f", 0, 0.169, 0.0056]], "relaxed_in": "r²SCAN+U (U = 1 eV on V)", "starting_structure": "a calculated one from the Alexandria database"}, "values": {"static_permittivity": 12.1, "electronic_permittivity": 4.48, "ionic_permittivity": 7.61, "refractive_index": 2.12, "principal_refractive_indices": [2.087, 2.101, 2.159], "birefringence": 0.073, "reflectance_below_the_gap": 0.128, "electronic_polarisability_Å3_per_formula_unit": 6.47, "static_permittivity_tensor": [[9.05, 0, 0], [0, 11.4, 0], [0, 0, 15.8]], "electronic_permittivity_tensor": [[4.41, 0, 0], [0, 4.66, 0], [0, 0, 4.35]], "born_charges_e": [{"site": "Ga", "mean": 3.04, "tensor": [[2.9, 0, 0], [0, 3.31, 0], [0, 0, 2.91]]}, {"site": "V", "mean": 3.29, "tensor": [[3.14, 0, 0], [0, 3.33, 0], [0, 0, 3.4]]}, {"site": "O1", "mean": -2.13, "tensor": [[-2.2, 0, 0], [0, -2.83, 0], [0, 0, -1.36]]}, {"site": "O2", "mean": -2.1, "tensor": [[-1.92, 0, 0], [0, -1.91, 0.01], [0, 0.13, -2.47]]}], "infrared_active_frequencies_cm-1": [176, 181, 277, 343, 362, 411, 451, 569, 619, 653, 726], "permittivity_that_each_adds": [0.1, 2.41, 0.05, 0.12, 0.63, 1.89, 1.2, 0.72, 0.17, 0.24, 0.07], "other_optical_frequencies_cm-1": [78, 161, 201, 248, 303, 310, 358, 393, 422, 452, 474, 475, 571, 625, 639, 745], "highest_polar_longitudinal_frequency_cm-1": 774}, "ground_state": {"method": "r²SCAN+U", "program": "dft", "energy_above_hull_meV_per_atom": 74, "magnetic_order": "antiferromagnetic"}, "notes_on_the_results": {"notes": ["Of the 7.61 that the ions add to the mean permittivity, 2.41 comes from the vibration at 181 cm⁻¹ (kinetic energy 72% O and 28% Ga), 1.89 from that at 411 cm⁻¹ (77% O, 12% Ga and 11% V) and 1.20 from that at 451 cm⁻¹ (67% O and 32% V). The lowest vibration that adds 0.1 or more is at 176 cm⁻¹ (45% Ga, 38% V and 17% O), and adds 0.10. The polar vibrations' mean frequency, weighted by what each adds and taken over inverse squares, is 271 cm⁻¹.", "The lowest optical vibration's kinetic energy is 84% Ga and 15% O, and the highest one's 94% O.", "The structure's symmetry forbids piezoelectricity.", "For comparison, the crystal was relaxed again and calculated wholly in PBEsol, with a U of 2.4 eV on V. Its volume there is 0.5% smaller. Its gap on the k-mesh is then 1.74 eV. That gives a mean electronic permittivity of 5.41 and a static one of 13.2, with the lowest vibration at 74 cm⁻¹. That relaxation, and any run in PBEsol with phonons or Berry phases, count in this record's times, but not in its values.", "The remaining notes are on the crystal's structure and ground state.", "The crystal lies 74 meV per atom above another structure of this formula, one from our own calculations in space group C2/c."]}, "run_times": {"this_property": ["r²SCAN+U finite-difference Γ-point phonons with their ground state (20 atoms, 100 k-points, spin-polarised): 10 min on 16 vCPUs (AMD EPYC).", "r²SCAN+U single point with Berry-phase polarisation, 31 runs (20 atoms, 5×5×5 k-mesh, spin-polarised): 15 to 61 s each on 16 vCPUs, summing to 15 min.", "HSE06 single point (20 atoms, 3×3×3 k-mesh, spin-polarised): 6.5 min on 16 vCPUs (Intel Xeon).", "HSE06 DFPT permittivity and Born charges with their ground state (20 atoms, 3×3×3 k-mesh, further k-points of its own for the field's response, spin-polarised): 3.7 min on 32 vCPUs (AMD EPYC).", "PBEsol+U single point, 4 runs (20 atoms, spin-polarised): from 9 s (3×3×3 k-mesh, light settings) to 22 s (60 k-points) on 4 vCPUs (AMD EPYC), summing to 57 s.", "PBEsol+U single point (20 atoms, 210 k-points, spin-polarised): 20 s on 16 vCPUs (AMD EPYC).", "PBEsol+U search for the lowest filling of the orbitals, 2 runs (20 atoms, 18 k-points, spin-polarised, light settings): 10 to 11 s each on 4 vCPUs (AMD EPYC).", "PBEsol+U relaxation (20 atoms, 60 k-points, spin-polarised, 6 steps): 14 s on 16 vCPUs (AMD EPYC).", "PBEsol+U single point with band energies, 2 runs (20 atoms, 210 k-points, spin-polarised): 17 s (bands at 25 k-points) and 28 s (bands at 236 k-points) on 16 vCPUs (AMD EPYC).", "PBEsol+U DFPT Γ-point phonons, permittivity and Born charges with their ground state (20 atoms, 100 k-points, further k-points of its own for the field's response, spin-polarised): 1.7 min on 16 vCPUs (AMD EPYC).", "Together these used 11 vCPU-hours."]}}